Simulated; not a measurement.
{"formula": "Mg2AgSn", "space_group": "P2_1/m", "property": "optical response and colour of a metal", "method": {"name": "r²SCAN", "program": "dft", "known_error": "In our tests on 21 metals, its reflectance near 633 nm missed the measured one by 4 percentage points in the median, but by 19 to 28 in copper, TiN and AuAl₂, and in an earlier test by 38 in VN."}, "notes": ["The spectrum is that of independent particles, without local fields or spin–orbit coupling. The free electrons' damping isn't calculated, but taken as 0.1 eV. The transitions between bands are smeared by 0.1 eV, and their lifetimes, which would smooth peaks and dips, are left out.", "A reflectance is a flat surface's at normal incidence, and the colour is that of its mirror reflection in daylight. They and ε are means over polarisations. The film is free-standing and has that mean ε, and the sunlight is AM1.5G. The sphere is far smaller than the wavelength, and a value for a range is a mean over photon energy. The dip is the lowest clear local minimum from 390 to 750 nm, and its place is only rough.", "r²SCAN puts the filled d bands of Ag too high, so any transitions from them begin too low, in a true metal by some tenths of an eV.", "The lowest plasmon is taken as the first energy at which ε₁ rises through zero with an ε₂ under 2, or under 5 if that zero is sharp. The strongest peak of energy loss can lie far higher. Over 8 eV ε₁ often grazes zero, so the plasmon can be many eV wide, and another zero could have counted. Its energy hasn't been tested against measurement."], "values": {"unscreened_plasma_energy_of_free_electrons_eV": 5.32, "least_unscreened_plasma_energy_over_polarisations_eV": 3.77, "polarisation_of_plasmon_and_onset": "in the direction in which the crystal conducts best", "lowest_plasmon_eV": 11.73, "interband_onset_eV": null, "reflectance_percent": {"450 nm": 65, "550 nm": 61, "633 nm": 64, "650 nm": 64}, "permittivity_at_633_nm": {"ε1": -5.8, "ε2": 25}, "dip_in_reflectance": {"wavelength_nm": 540, "reflectance_percent": 61}, "interband_ε2": {"0.5 eV": 68, "0.75 eV": 52, "1 eV": 34, "1.25 eV": 25, "1.5 eV": 23, "2 eV": 23, "3 eV": 17, "5 eV": 2.6}, "plasmonic_quality_−ε1/ε2_at_633_nm": 0.24, "colour_CIELAB": {"L*": 83, "a*": 3, "b*": -3, "C*": 4}, "sunlight_absorbed_by_an_opaque_piece_percent": 33, "daylight_through_a_10_nm_film_percent": 18, "width_of_hyperbolic_range_eV": 0.0, "absorption_of_a_small_sphere_in_water_um2_per_um3": {"400 to 700 nm": 11, "700 to 1350 nm": 4.3}, "mean_interband_ε2_from_800_to_2500_nm": 38}, "structure": {"cell": {"a": 5.699, "b": 4.564, "c": 6.953, "beta": 109.71}, "sites": [["Mg", "2e", 0.1497, 0.25, 0.4245], ["Mg", "2e", 0.2344, 0.25, 0.9113], ["Ag", "2e", 0.6321, 0.25, 0.3147], ["Sn", "2e", 0.6896, 0.25, 0.7826]], "relaxed_in": "r²SCAN", "starting_structure": "a calculated one from the Alexandria database"}, "ground_state": {"method": "r²SCAN", "program": "dft", "energy_above_hull_meV_per_atom": 75, "magnetic_order": "none"}, "notes_on_the_results": {"notes": ["The free electrons' plasma energy is 5.32 eV (6.2 along c, 5.6 along b and 3.8 perpendicular to the bc plane). The plasmon is given for light polarised in the direction in which the crystal conducts best. With the transitions between bands, the lowest plasmon lies at 11.73 eV, where that polarisation's ε₁ rises through zero and ε₂, with the free electrons' part, is 0.58.", "For light polarised in the direction in which the crystal conducts best, the ε₂ of the transitions between bands is already over 1 at 0.3 eV, the lowest energy that is looked at, so no onset is given. A clear window, in which it stays under 1 just above the plasmon, is looked for only where the plasmon lies under 5 eV.", "At 633 nm, by axis, ε is −16 + 18i along c, −3.3 + 23i along b and 2.1 + 33i perpendicular to the bc plane. Depending on the polarisation, the reflectance runs from 59 to 72%, a contrast of 13 points.", "The absorption of a small sphere of it in water has no strong, clear peak between 0.5 and 5 eV, but rises to 150 μm² per μm³ by 5 eV. The sphere's plasmon needs ε₁ near −3.5 and a small ε₂.", "From 0.95 eV to 2.41 eV, ε₁ is negative for one polarisation and positive for another. But to count as hyperbolic it has to be larger in size than ε₂ in both, and no such range is 0.05 eV wide. Within that stretch it comes nearest at 1.52 eV, where ε is −23 + 20i at 10° from c and 11 + 30i nearly perpendicular to the bc plane."]}, "run_times": {"this_property": ["r²SCAN single point with independent-particle optics (8 atoms, 350 k-points, 103 bands, k·p interpolation between the k-points): 2.7 min on 4 vCPUs (Intel Xeon)."]}}